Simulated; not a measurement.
{"formula": "NbCoPt2", "space_group": "P4/mmm", "property": "magnetic ground state among collinear orders", "method": {"name": "r²SCAN", "program": "dft", "known_error": "On metals of V to Ni other than oxides and halides in our tests, it told rightly whether a magnet has a net moment or is an antiferromagnet in 82 of 96, made strong magnets' net moments 14% too large on average, and gave moments to 13 of 22 that have no magnetic order. Its competing phases and elements may have used any of our builds. Put on one zero, their energies agreed within 0.13 meV per atom in nine of ten, but about one magnetic run in fifty ended in another state."}, "notes": ["The moments are spins alone, and a site's is that within a sphere whose radius is about 0.4 of its atom's shortest bond.", "The values with spin–orbit coupling rest on a further run, with no atom moved and the spins started along c. All the others leave it out.", "r²SCAN puts the magnetic metals Cr, Fe and Co too low in energy beside many of their compounds, so one that has been made can seem unstable, most of all where that element is among its competing phases.", "Plain r²SCAN's moments in the antiferromagnetic metals that we tested were about right where the measured ones are large, but 1 to 2 μB too high where those are about 2 μB or less. Plain r²SCAN also gives moments, small or large, to many metals that have no magnetic order."], "caution": "Some of these results are doubtful; see the notes after them.", "values": {"magnetic_order": "antiferromagnetic", "kind_of_order_is_decided_in_this_method": true, "net_moment_μB_per_formula_unit": 0.0, "site_moments_μB": {"Co": [1.65, -1.65]}, "with_spin_orbit": {"sizes_of_spin_moments_μB": {"Co": 1.64}}, "without_it_on_the_same_k_points": {"sizes_of_spin_moments_μB": {"Co": 1.65}}, "list_of_orders": [{"order": "the ground state's order (spins opposed in all of the Co–Co pairs at 3.85 Å and all at 3.91 Å)", "energy_meV_per_magnetic_atom": -153}, {"order": "spins opposed in half of the Co–Co pairs at 3.85 Å and all at 3.91 Å", "energy_meV_per_magnetic_atom": -140}, {"order": "spins opposed in all of the Co–Co pairs at 3.85 Å and none at 3.91 Å", "energy_meV_per_magnetic_atom": -131}, {"order": "spins opposed in none of the Co–Co pairs at 3.85 Å and all at 3.91 Å", "energy_meV_per_magnetic_atom": -130}, {"order": "parallel spins (0.9 μB on Co)", "energy_meV_per_magnetic_atom": 0}]}, "structure": {"cell": {"a": 3.857, "c": 3.935}, "sites": [["Nb", "1a", 0, 0, 0], ["Co", "1c", 0.5, 0.5, 0], ["Pt", "2e", 0, 0.5, 0.5]], "relaxed_in": "r²SCAN", "starting_structure": "a calculated one from the Alexandria database"}, "ground_state": {"method": "r²SCAN", "program": "dft", "energy_above_hull_meV_per_atom": 111}, "notes_on_the_results": {"notes": ["By their coarse meshes of k-points, the list's energies can be several meV off.", "Spins are opposed in all of the Co–Co pairs at 3.86 Å and in all at 3.93 Å. The spins form alternating (111) layers, 2.2 Å apart.", "This is the lowest state found from eight collinear starts. The list's distances and energies, per Co, are from rougher runs with fewer k-points, on the structure relaxed from parallel spins. With the two compared states relaxed and with the full k-points, this state lies 156 meV per Co below parallel spins. The list leaves out further states, from −74 up."]}}